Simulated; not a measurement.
{"formula": "Bi3ScS6", "space_group": "P2_1/m", "property": "refractive index and optical absorption", "method": {"name": "r²SCAN+rVV10 by independent particles, moved to HSE06's gap, without excitons, local fields, phonons or spin–orbit coupling", "program": "dft", "known_error": "In our tests on 54 crystals with direct gaps over 1.2 eV, it missed the refractive index measured below the gap by 3% on average, while Abbe numbers were about a quarter too high, and absorption near the edge was often only half the measured."}, "notes": ["If p, d or f levels of Bi form a band edge, spin–orbit coupling mixes them, which can brighten a weak or forbidden transition, though not one that parity forbids, and can shrink the spread between polarisations.", "The onsets share the error of HSE06's gap. In our tests on 56 compounds of Tl, Pb or Bi, HSE06 without spin–orbit coupling missed the measured gap by 0.5 eV on average, and was usually too wide.", "Coordinates of k are in the reciprocal axes of the conventional cell.", "The remaining notes are on the crystal's structure and ground state.", "Without spin–orbit coupling, the gap in r²SCAN+rVV10 of a compound of Pb, Bi or Po can be far wider than the real one, as it is in PbTe and Bi₂Te₃.", "With spin–orbit coupling a gap in r²SCAN+rVV10 is usually too narrow, so it needn't be nearer the real one than the gap without."], "caution": "Some of these results are doubtful; see the notes after them.", "structure": {"cell": {"a": 11.272, "b": 3.857, "c": 11.419, "beta": 103.52}, "sites": [["Bi", "2e", 0.088, 0.25, 0.1649], ["Bi", "2e", 0.3464, 0.25, 0.9143], ["Bi", "2e", 0.8039, 0.25, 0.5087], ["Sc", "2e", 0.4669, 0.25, 0.3221], ["S", "2e", 0.0372, 0.25, 0.3814], ["S", "2e", 0.0751, 0.25, 0.8961], ["S", "2e", 0.4037, 0.25, 0.5437], ["S", "2e", 0.5658, 0.25, 0.8749], ["S", "2e", 0.6855, 0.25, 0.2462], ["S", "2e", 0.7151, 0.25, 0.7014]], "relaxed_in": "r²SCAN+rVV10", "starting_structure": "a calculated one from the Alexandria database"}, "values": {"refractive_index_at_long_wavelengths": 3.26, "electronic_permittivity": 10.6, "refractive_index_at_589_nm": 3.87, "refractive_index_at_589_nm_by_polarisation": {"along b": 3.75, "at 50° from a": 3.79, "at 37° from c": 4.06}, "birefringence_at_long_wavelengths": 0.102, "birefringence_at_589_nm": 0.312, "abbe_number": null, "onset_of_direct_absorption_at_1_per_μm_eV": 1.96, "onset_above_band_gap_eV": 0.42, "onset_of_direct_absorption_at_10_per_μm_eV": 2.5, "direct_absorption_at_589_nm_per_μm": 3.2, "efficiency_of_an_ideal_solar_cell_0.5_μm_thick_by_direct_absorption_percent": 18.7}, "ground_state": {"method": "r²SCAN+rVV10", "program": "dft", "energy_above_hull_meV_per_atom": 84, "magnetic_order": "none"}, "notes_on_the_results": {"notes": ["Every transition is moved up by 0.39 eV, which makes the least direct gap 1.77 eV, as in HSE06. The band gap in HSE06 is 1.53 eV, and without phonons nothing is absorbed between the two.", "The transition across r²SCAN+rVV10's least direct gap, at the zone-boundary point k = (0, 0, 0.5), is weak: its Kane energy 2|p|²/m is 0.16 eV, as a mean over polarisations. The first transition at that point whose mean Kane energy is 1 eV or more lies 0.69 eV higher.", "Some polarisation reaches 1 per μm at 1.82 eV, and at 2.06 eV all of them do, a spread of 0.23 eV. The first polarisation lies at 38° from a and the last along a, 38° apart. In between, the strongest absorption falls back to 1.7 per μm, at 1.99 eV.", "Up to 9 eV, the mean ε₂, smoothed, has a peak of 20 at 3.7 eV.", "Light of 589 nm lies above the direct gap, so the index there is the real part of a complex one, which we haven't tested and which can change fast with the wavelength. The mean index rises by 0.5444 from 656 to 486 nm, for an Abbe number of 5.3, which doesn't count, since the crystal absorbs at or near those wavelengths.", "Sunlight (AM1.5G) offers 27.8 mA/cm² above the band gap of 1.53 eV, of which a film 500 nm thick on a mirror, with no reflection at its front, absorbs 16.6 by direct transitions. With only the radiative loss of a perfect absorber with that gap, a film's efficiency would be 18.7%.", "Spin–orbit coupling, which is left out, narrows the least direct gap by 0.48 eV, and may move the onsets by as much. The absorption at 589 nm could then be much stronger. A solar cell's efficiency could be far from this one."]}, "run_times": {"this_property": ["HSE06 single point with band energies (20 atoms, 36 k-points, bands at 4 k-points): 37 s on 32 vCPUs (AMD EPYC).", "r²SCAN+rVV10 single point with independent-particle optics, 2 runs (20 atoms, 36 k-points): 19 s (1 k-point for the optics, 40 empty bands) and 4.1 min (99 empty bands) on 16 vCPUs (AMD EPYC).", "Together these used 91 vCPU-minutes."]}}